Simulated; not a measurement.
{"title": "A matched pair for the selective deposition of HfO₂: HfCp₂Cl₂, with no inhibitor, on Mo(110) and on SiO₂", "precursor": "HfCp₂Cl₂ [dichlorobis(cyclopentadienyl)hafnium]", "series": ["Selective deposition: HfCp₂Cl₂ [dichlorobis(cyclopentadienyl)hafnium], with no inhibitor, on two surfaces. The first is each member in turn, and the second is amorphous SiO₂ with 4.1 OH per nm²", "Selective deposition: each precursor, with no inhibitor, on two surfaces. The first is bare Mo(110), and the second is amorphous SiO₂ with 4.1 OH per nm²"], "method": "Plane-wave PAW DFT, on periodic slabs. Learned potentials quenched any glass and proposed the poses and paths, and r²SCAN+rVV10 refined the lowest, so it gives the structures, bond lengths and charges. The other functionals' energies are single points on those structures, with hybrids only where the slab has a gap. A lower pose or path may exist, and only a few sorts of first reaction were searched.", "known_errors": "Such calculations failed our test of whether they predict a measured selectivity. A kinetic rule, which we fixed beforehand, turned their energies into a call of growth on one surface, on the other, or with no selectivity. It was right for 22 of 50 published cases (44%), where always saying “no selectivity” is right for 25. Of the 25 selective cases it got 6 and had 3 backwards, and it called 9 of the other 25 selective. Where all the functionals agreed it was right for 19 of 38. On 24 further cases it got 11, as does that same guess. This tests the slabs, the energies and that rule together, and says nothing of any one energy's accuracy. The simpler comparisons of rates that are given here weren't tested themselves, and neither they nor the methods' agreement should be read as a forecast of whether or where a film grows. Each surface is one small, ideal patch, which is taken to stay as it is. A rate is that of the most reactive site that was found, however scarce, so a face with few such sites can seem as reactive as one with many. Steps, grain boundaries, dirt, later reactions, the precursor's decomposition in the gas and the growth of nuclei are left out, so a ratio of first steps' rates isn't a film's selectivity. This method's transition states missed our check against measurements: r²SCAN+rVV10 put 18 of 19, mostly of small molecules on silicon and metals, lower against the gas than experiments do, and was off by 0.38 eV on average (76% of their mean size, or 3.7 decades in a rate at 250 °C), and rev-vdW-DF2 by 0.30 eV (59%). A second check judged r²SCAN+rVV10's mean errors by pass marks that we fixed beforehand. Its measurements are mostly of small molecules, and its desorptions mostly of weakly bound ones, near 200 K. The 55 free-energy barriers to desorption from metals were 22% off, mostly too high, which passes, but is no better than guessing one value for all (rev-vdW-DF2 was 30% off, mostly too low, and misses). Without Au and Ag r²SCAN+rVV10's error is 32%, which would miss. The 31 on bare oxides and graphite were 18% off, which passes (rev-vdW-DF2 was 29% off, and misses). The 20 prefactors of desorption were 1.5 decades off, mostly too high, which only just passes, but is no better than guessing one value for all. The 16 free-energy barriers to a first reaction on metals were 26% off, mostly too low, which misses (rev-vdW-DF2 was 26% off, mostly too low, and misses). The 14 free-energy barriers to a layer's decomposition on metals were 51% off, mostly too high, which misses, and is no better than guessing one value for all (rev-vdW-DF2 was 50% off, and misses). The worst was four times too high, in a perfect layer that left its fragments no free site, and 3 more layers gave no value. The 10 chances that a precursor reacts at a collision were 4.2 decades off, too high in 8, which misses, and is no better than guessing one value for all (rev-vdW-DF2 was 4.0 decades off, too high in 8, and misses). About half of those references are our estimates from the dose that saturates a face, whereas the calculation is for its best site. The 12 chances that H₂ or CH₄ reacts at a collision with a metal were 1.6 decades off, too high in 12, which passes (rev-vdW-DF2 was 1.0 decades off, too high in 10, and passes). The 43 full layers' densities were 27% off, which misses. On metals the outcome was right for 42 of 43 molecules that react on heating, and 18 of 27 that leave whole, which misses. Another 5 of its slowest cases hadn't ended. No rate was checked for a precursor of Mo, Ru or Hf, on a native oxide, or for any precursor on a layer. The SiO₂ slab isn't in its lowest form. The values here count from the slab as it was prepared, unless they say otherwise.", "definitions": "Energies are electronic ones, in eV, with no zero-point term. A binding energy, a top and a reaction energy count from the surface and the molecule apart, and are negative where they lie lower. A reaction's top is its highest saddle, or what stands in for one, and its products may lie higher still. Its barrier is that top above the whole molecule's bound state, as it's given. No barrier was searched between that state and the gas or a path's start, so the desorption barrier is taken as the binding's size. A reaction's values are those of the site where its path was followed, and its product may lie lower at another. A table of the fastest reaction's rates takes each method's own fastest at each temperature. A star marks what is bound to the surface, and ·H a molecule or ligand that has taken up a hydrogen.", "rates": {"about": "Rates are by transition-state theory, from each named method's energies on r²SCAN+rVV10's structures, with a value for each temperature. The spread is the range of the methods' logarithms. rev-vdW-DF2 and optB88-vdW are close kin, so their agreement shows little. Gases are ideal, with their translation, rigid rotation, symmetry number and spin. Calculated vibrations are r²SCAN+rVV10's harmonic ones, of the whole molecule and of the surface's light atoms that it engages. A small imaginary one counts as real, and any under 50 cm⁻¹ is raised to that. Estimated vibrations come from a rule of ours, which turns a gas's rigid motions into soft vibrations and is fitted to calculated ones, so their prefactors are only typical ones. On 919 calculated states, most of them outside that fit, it misses the free energy's thermal part by 12% on average (about 13-fold in a rate at 280 °C), and by far more with bulky ligands, so it's shifted to match a like calculated state where there is one. Every site is taken to cover 0.2 nm², to match the calculated one, to ignore its neighbours and to trap each molecule that strikes it while it's empty. Desorption follows from that by detailed balance. “At once” marks a constant over kT/h, about 10¹³ s⁻¹, where this theory fails and no spread is given. A reaction's rate is how fast an unreacted site is converted for good, if that were its only reaction. A product can fall back until its by-product leaves, or until a further step uses it up, which is assumed to take a second. Only the time that a site spends unreacted is counted, so a rate can exceed that step's. A reaction with no barrier, whose product lies below the bound molecule, is taken straight from the gas, with no wait as that molecule, so its rate is an upper limit. An H atom that splits off an arriving molecule on a metal is assumed not to return. The rate includes the wait for a molecule, so it can't exceed the collisions, and methods that all reach that limit may still differ on the barrier. Tunnelling, other conformers and a weakly bound molecule's free gliding are left out, so the spread isn't the whole error. These are single steps on an ideal face, and not rates of growth.", "celsius": [150, 250, 350], "pressures_Pa": {"precursor": 10}}, "surfaces": {"Mo(110)": {"is": "bare Mo(110)", "work_function_eV": {"r²SCAN+rVV10": 4.74}}, "SiO₂": {"is": "amorphous SiO₂ with 4.1 OH per nm²", "note": "This is one patch of 1.5 nm² of one glass, whose sites differ from each other and from other patches'. It has strained small rings, and hollows about 5 Å deep.", "its_form_here": "These are the values of another form of the surface, 0.02 eV below the prepared one in r²SCAN+rVV10, to which it relaxed once a molecule was taken off.", "slab's_band_edges_from_the_vacuum_eV": {"r²SCAN+rVV10": {"highest_filled": -7.93, "lowest_empty": -1.73}, "HSE06-D3(BJ)": {"highest_filled": -8.87, "lowest_empty": -1.55}}}}, "precursor_on_the_clean_surfaces": {"Mo(110)": {"cell": "1.12 nm², 64 atoms before the gas, 3×3 k-points and 510 eV", "whole_molecule": {"held_by": "6 bonds between its Cl and the face's Mo and 2 bonds between its Hf and the face's Mo", "shortest_distances_Å": {"its Cl to the face's Mo": 2.51, "its Hf to the face's Mo": 3.23}, "its_most_stretched_bond": "Hf–Cl, by 12%", "bader_charge_of_the_bound_molecule_e": -0.58, "binding_energy_eV": {"r²SCAN+rVV10": -2.44, "rev-vdW-DF2": -2.11, "optB88-vdW": -2.06, "spread": "0.38 eV (16%)"}, "vibrations": "calculated", "desorption": {"log10_prefactor_per_second_at_250_C": 18.2, "log10_rate_constant_per_second": {"r²SCAN+rVV10": [-10.3, -4.8, -1.1], "rev-vdW-DF2": [-6.3, -1.6, 1.6], "optB88-vdW": [-5.7, -1.1, 2.0], "spread": [4.6, 3.7, 3.1]}}}, "fastest_reaction_by_r²SCAN+rVV10_at_250_C": {"equation": "HfCp₂Cl₂ → Hf(C₅H₅)₂Cl* + Cl*", "doubts": ["Some of these results are doubtful; see the notes after them."], "sort": "scission of its Hf–Cl bond", "bader_charge_of_the_gas's_atoms_at_its_end_e": -0.98, "vibrations": "calculated", "notes_on_the_results": {"doubts": ["No barrier was found on the path to its product, so its rate is an upper limit.", "Its reaction energy is that of a lower form of the product, to which no way was calculated."]}}, "other_reactions": [{"equation": "HfCp₂Cl₂ → C₁₀H₉Cl₂Hf* + H*, by C–H scission", "notes_on_the_results": {"doubts": ["No path was found."]}}]}, "SiO₂": {"cell": "1.45 nm², 101 atoms before the gas, 1×1 k-points and 540 eV", "whole_molecule": {"held_by": "1 hydrogen bond between its Cl and the face's H", "shortest_distances_Å": {"its Cl to the face's H": 2.09}, "bader_charge_of_the_bound_molecule_e": 0.07, "binding_energy_eV": {"r²SCAN+rVV10": -1.31, "rev-vdW-DF2": -1.22, "optB88-vdW": -1.56, "HSE06-D3(BJ)": -1.51, "ωB97M-V": -1.39, "spread": "0.34 eV (26%)"}, "vibrations": "calculated", "desorption": {"log10_prefactor_per_second_at_250_C": 18.4, "log10_rate_constant_per_second": {"r²SCAN+rVV10": [4.0, 6.7, 8.6], "rev-vdW-DF2": [5.1, 7.6, 9.3], "optB88-vdW": [1.0, 4.3, 6.6], "HSE06-D3(BJ)": [1.6, 4.8, 7.0], "ωB97M-V": [3.0, 6.0, 7.9], "spread": [4.1, 3.3, 2.7]}}}, "fastest_reaction_by_r²SCAN+rVV10_at_250_C": {"equation": "O–H* + HfCp₂Cl₂ → O–Hf(C₅H₅)₂Cl* + HCl", "sort": "exchange of its Cl with the face's O–H", "lengths_at_its_top_Å": {"O–H, parting": 1.08, "H–Cl, forming": 1.72, "Hf–O, forming": 2.19}, "barrier_eV": {"r²SCAN+rVV10": 0.87, "rev-vdW-DF2": 0.93, "optB88-vdW": 1.03, "HSE06-D3(BJ)": 1.04, "ωB97M-V": 0.96, "spread": "0.17 eV (20%)"}, "top_eV": {"r²SCAN+rVV10": -0.45, "rev-vdW-DF2": -0.29, "optB88-vdW": -0.53, "HSE06-D3(BJ)": -0.47, "ωB97M-V": -0.43, "spread": "0.24 eV (53%)"}, "reaction_energy_with_the_by_product_in_the_gas_eV": {"r²SCAN+rVV10": -0.23, "rev-vdW-DF2": -0.16, "optB88-vdW": -0.34, "HSE06-D3(BJ)": -0.26, "ωB97M-V": -0.26, "spread": "0.18 eV (78%)"}, "desorption_barrier_of_the_by_product_eV": {"r²SCAN+rVV10": 0.3, "rev-vdW-DF2": 0.26, "optB88-vdW": 0.33, "HSE06-D3(BJ)": 0.27, "ωB97M-V": 0.26, "spread": "0.07 eV (23%)"}, "vibrations": "calculated", "log10_prefactor_per_second_at_250_C": 11.3, "notes_on_the_results": {"doubts": ["A path with a saddle 0.41 eV lower was passed over, for its poorer product or its other stages."]}}, "other_reactions": [{"equation": "O–H* + HfCp₂Cl₂ → O–Hf(C₅H₅)Cl₂* + CpH", "r²SCAN+rVV10": {"top_eV": 0.07, "reaction_energy_with_the_by_product_in_the_gas_eV": -0.76}, "notes_on_the_results": {"doubts": ["A neighbouring proton served, and at the path's end its group hasn't got the reacting group's own in return."]}}]}}, "comparison": {"about": "These are calculated steps on ideal slabs, and no forecast of whether or where a film grows, even where the methods agree. A rule that we built on such steps called 22 of 50 published cases of selective deposition rightly (44%), where always saying “no selectivity” gets 25. What follows comes from the same states as the rates above. The precursor's uptake is how often an empty site gains it for at least a second. Where the bound molecule stays that long, every collision is assumed to count, less any that a calculated saddle before that state turns back. Otherwise it's the collisions times the chance of its likeliest reaction that leaves its central atom there. It has a range where a product can fall back or carry that atom off, or where the whole molecule, if it ignored its neighbours, would fill most sites but leaves within a second, as the further step that uses that state up takes a second or no time. Where r²SCAN+rVV10 has a by-product leave within that second, its calculated exit is the further step, and gives no range.", "log10_of_the_precursor's_uptake_on_Mo(110)_over_that_on_SiO₂": {"r²SCAN+rVV10": ["0.0 to 2.0", 3.0, 3.6], "rev-vdW-DF2": [3.9, 4.5, 4.9], "optB88-vdW": ["0.0 to 1.1", 2.2, 3.0], "spread": [3.9, 2.3, 1.9]}, "at_250_C": "By r²SCAN+rVV10, on Mo(110) the precursor binds by 2.4 eV and stays, and is assumed to be taken up at every collision, which is an upper limit, as any barrier on its way in is left out. On SiO₂ the precursor is taken up by reacting (O–H* + HfCp₂Cl₂ → O–Hf(C₅H₅)₂Cl* + HCl), at about 10^1 s⁻¹. On SiO₂ that reaction may have an easier way than the one that is given, so the rate may be too low. Its calculated uptake is at least tenfold faster on Mo(110) by all 3 methods. It's over 1 s⁻¹ on both by r²SCAN+rVV10 and optB88-vdW."}, "run_times": {"about": "Measured hours of all the calculations that this pair draws on, most of which other records share. A card is a GPU.", "programs": ["dft", "dft", "PET-MAD-S 1.6.0", "simple-dftd3 1.7"], "r²SCAN+rVV10": {"core_hours": 525.23, "card_hours": 0.24}, "rev-vdW-DF2": {"core_hours": 19.04}, "optB88-vdW": {"core_hours": 17.63}, "HSE06-D3(BJ)": {"core_hours": 0.11, "card_hours": 0.05}, "ωB97M-V": {"core_hours": 0.3, "card_hours": 0.12}, "searches, and other runs": {"core_hours": 201.87, "card_hours": 0.1}}}